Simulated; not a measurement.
{"formula": "Cs3AcNp2O9", "space_group": "P-3m1", "property": "band gap", "method": {"name": "HSE06, without phonons or spin–orbit coupling", "program": "dft", "known_error": "We have no test on such magnets, and in our tests on four magnetic dioxides of actinides HSE06 missed the measured gap by 0.3 eV on average."}, "notes": ["Spin–orbit coupling, which is left out, splits a partly filled f shell, and may change this gap markedly.", "The remaining notes are on the crystal's structure and ground state.", "A partly filled 5f shell has several states in r²SCAN, and a calculation can end in one that is up to 0.1 eV per atom above the lowest, with another gap and another ranking of the magnetic orders.", "The ground state's moments on neptunium are the spins alone, without the orbital moments that spin–orbit coupling brings. The real moments on neptunium, and their order, may be quite different, or they may vanish.", "r²SCAN puts the filled 5f levels of neptunium too high and the empty ones too low, so the real gap may be much wider than r²SCAN's, as it was by 1.5 to 2 eV in our tests of three dioxides.", "r²SCAN can choose the wrong magnetic order, or give one to a crystal that really has none."], "values": {"band_gap_eV": 3.46, "gap_type": "direct", "valence_top_at": "Γ", "conduction_bottom_at": "Γ", "least_direct_gap_eV": 3.46, "band_gap_with_spin_orbit_eV": null}, "structure": {"cell": {"a": 6.327, "c": 7.766}, "sites": [["Cs", "1a", 0, 0, 0], ["Cs", "2d", "1/3", "2/3", 0.3357], ["Ac", "1b", 0, 0, 0.5], ["Np", "2d", "1/3", "2/3", 0.8453], ["O", "3e", 0.5, 0, 0], ["O", "6i", 0.1844, 0.8156, 0.6932]], "relaxed_in": "r²SCAN", "starting_structure": "a calculated one from the Alexandria database"}, "ground_state": {"method": "r²SCAN", "program": "dft", "energy_above_hull_meV_per_atom": 41, "band_gap_eV": 2.03, "band_gap_with_spin_orbit_eV": 1.67, "magnetic_order": "antiferromagnetic"}, "notes_on_the_results": {"notes": ["HSE06 with spin–orbit coupling isn't set up here for magnets. The change that the coupling makes in r²SCAN would leave a gap of 3.11 eV, but what it does to this partly filled shell there needn't hold in HSE06."]}, "run_times": {"this_property": ["HSE06 single point with band energies, 2 runs (15 atoms, 36 k-points, bands at 5 k-points, spin-polarised): 4.1 to 4.2 min each on 32 vCPUs (Intel Xeon).", "PBEsol+U single point, 2 runs (15 atoms, 18 k-points, spin-polarised): 28 to 33 s each on 4 vCPUs (Intel Xeon).", "PBEsol+U search for the lowest filling of the orbitals (15 atoms, 18 k-points, spin-polarised, light settings): 88 s on 4 vCPUs (Intel Xeon).", "Together these used 4.6 vCPU-hours."]}}